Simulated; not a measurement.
{"formula": "Ba2B6O9(OH)4", "space_group": "P2_1", "property": "a calculation that gave no result", "of": {"calculation": "a switching path"}, "method": {"name": "a switching path, for the crystal as relaxed in r²SCAN", "program": "The DFT code for the ground state"}, "notes": ["The remaining notes are on the crystal's structure and ground state.", "The gap in r²SCAN is typically 20 to 30% too narrow, by our tests."], "structure": {"cell": {"a": 6.837, "b": 8.721, "c": 8.474, "beta": 100.68}, "sites": [["Ba", "2a", 0.1952, 0, 0.2822], ["Ba", "2a", 0.2458, 0.1397, 0.7638], ["H", "2a", 0.184, 0.8017, 0.6051], ["H", "2a", 0.3228, 0.5477, 0.7381], ["H", "2a", 0.3789, 0.8387, 0.0062], ["H", "2a", 0.4416, 0.2692, 0.2095], ["B", "2a", 0.0721, 0.3544, 0.0574], ["B", "2a", 0.0955, 0.3638, 0.3667], ["B", "2a", 0.1403, 0.6344, 0.0527], ["B", "2a", 0.355, 0.5699, 0.4089], ["B", "2a", 0.367, 0.463, 0.9636], ["B", "2a", 0.4577, 0.2935, 0.4526], ["O", "2a", 0.0083, 0.5158, 0.0344], ["O", "2a", 0.0375, 0.2944, 0.2075], ["O", "2a", 0.063, 0.7747, 0.0794], ["O", "2a", 0.0823, 0.8736, 0.5573], ["O", "2a", 0.162, 0.5273, 0.3614], ["O", "2a", 0.2507, 0.2705, 0.4657], ["O", "2a", 0.2669, 0.465, 0.7924], ["O", "2a", 0.2802, 0.337, 0.039], ["O", "2a", 0.3351, 0.6137, 0.0411], ["O", "2a", 0.4087, 0.7232, 0.4078], ["O", "2a", 0.4171, 0.9459, 0.0173], ["O", "2a", 0.4879, 0.721, 0.6908], ["O", "2a", 0.4973, 0.962, 0.5481]], "relaxed_in": "r²SCAN", "starting_structure": "a measured one from the Crystallography Open Database"}, "ground_state": {"method": "r²SCAN", "program": "dft", "energy_above_hull_meV_per_atom": 0, "magnetic_order": "none"}, "notes_on_the_results": {"notes": ["The polarisation would be the change from a reference, a non-polar structure halfway to the reversed crystal, and each one that DFT was given couldn't be relaxed, or changed too far as it relaxed. The search found only far references, which take a large shear, or a shift of over 1.2 Å for some atom or 0.56 Å as a root mean square. A real crystal may well not switch by so long a route."]}, "run_times": {"this_calculation": ["r²SCAN relaxation, unconverged (50 atoms, 24 k-points, 30 steps): 2.6 min on 16 vCPUs (Intel Xeon).", "r²SCAN relaxation, 2 runs (50 atoms): 44 s (75 k-points, 2 steps) and 73 s (15 k-points, 5 steps) on 16 vCPUs (Intel Xeon).", "Together these used 73 vCPU-minutes."]}}